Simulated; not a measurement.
{"formula": "BaIrCuZn", "space_group": "R3m", "property": "Mössbauer parameters", "of": {"nucleus": "193Ir"}, "method": {"name": "r²SCAN", "program": "dft", "known_error": "These runs use's own PAW data, which differ from the ground state's."}, "notes": ["Spin–orbit coupling is left out, which can move the gradients at and beside Ir. In our tests it moved some heavy elements' by next to nothing, and Bi's in Bi₂Se₃ by over half."], "structure": {"cell": {"a": 4.366, "c": 16.528}, "sites": [["Ba", "3a", 0, 0, 0], ["Ir", "3a", 0, 0, 0.1863], ["Cu", "3a", 0, 0, 0.8187], ["Zn", "3a", 0, 0, 0.5094]], "relaxed_in": "r²SCAN", "starting_structure": "a calculated one from the Alexandria database"}, "values": {"sites": {"Ir": {"isomer_shift_mm_per_s": 0.92, "quadrupole_splitting_mm_per_s": 3.83, "Vzz_1e21_V_per_m2": 24.8, "asymmetry": 0, "Vzz_axis": "along c"}}}, "ground_state": {"method": "r²SCAN", "program": "dft", "energy_above_hull_meV_per_atom": 37, "magnetic_order": "none"}, "notes_on_the_results": {"notes": ["The parameters are for atoms at rest. Velocities are for the γ ray of 73 keV. The splitting has the sign of eQVzz, for the ground level's tabulated quadrupole moment Q of +751 mb (Stone, IAEA, INDC(NDS)-0833, 2021).", "By Löwdin's projections in the DFT code, Ir's d orbitals hold 8.47 electrons, and dxy + dx²−y² − (dxz + dyz)/2 − dz² is −0.13, with z along the axis of Vzz. These counts move charge from anions to cations, so they compare only between sites with like neighbours, and to about 0.03 electron. A positive imbalance makes Vzz more positive, but uneven p orbitals, which aren't counted, often outweigh it.", "The isomer shift is against Ir metal, from the density at the nucleus by a straight line that is fitted to the measured shifts of 7 sites. So few sites make the known error itself unsure, and five of them are complex ions, which we calculated in salts of our own choice."]}, "run_times": {"this_property": ["r²SCAN single point with electric field gradients (4 atoms, 12,800 k-points): 1.8 min on 4 vCPUs (Intel Xeon).", "r²SCAN single point with electric field gradients on a coarser k-mesh as a check (4 atoms, 5,324 k-points): 44 s on 4 vCPUs (Intel Xeon).", "r²SCAN single point (4 atoms, 2,560 k-points): 44 s on 4 vCPUs (AMD EPYC).", "Together these used 13 vCPU-minutes."]}}